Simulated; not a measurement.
{"material": "amorphous SiO₂/largely crystalline HfO₂ with an oxide layer of 50% Sn and 50% Sr", "family": "dipole layers between amorphous silica and largely crystalline hafnia", "design": {"dopant": "Sr", "codopant": "Sn", "share": 50}, "added_cations_1e14_per_cm2": {"Sn": 3.63, "Sr": 3.63}, "method": "Learned potentials made this structure. NEP89 quenched the two films, and PET-MAD relaxed them, and then, with every mass set to 25 u, melted the middle of the stack at 5000 K, held it at 3200 K for 4.5 ps, cooled it to 1400 K in 9 ps and then to 100 K, and relaxed it. r²SCAN at 500 eV (PAW, Γ point, dipole correction) then relaxed it for up to 12 steps, towards 0.12 eV/Å. Atoms tagged 0 stayed where the potentials put them, and those tagged 2 moved as one body. The undoped stacks' and crystalline oxides' values were calculated beforehand in the DFT code, with the same PAW files. A threshold shift is the vacuum step of a blank, which is the same stack with a layer of HfO₂, less this stack's.", "check_against_measurements": "This method missed its check: for six elements, differences between mean shifts were 0.32 V off, where 0.25 was allowed and predicting no change gives 0.44. That supports a large change's direction, and not its size. The other quantities are unchecked. No measured shift was compared for Sn. Measured with Sr alone, in other stacks: the most negative of five caps of unknown dose (Kirsch et al., Applied Physics Letters, 2008), whose shifts were 0.25 to 0.6 V in size (Sivasubramani et al., VLSI Symposium 2007).", "limits": "There is no silicon channel, gate metal or fixed charge, and the layer was put at the interface by hand. The potentials have no explicit long-range electrostatics. PET-MAD's energies favour large dipoles more than r²SCAN's do, so it probably exaggerates differences between layers. The slab's free faces can set its gap. The melt's height is fixed by an assumed volume for each oxide, which the added thickness mostly repeats.", "note": "This is one small glass. Its step scatters from glass to glass by 0.6 to 1.2 V, depending on the layer, so only the mean of many is a prediction. A state's shares are as the DFT code divides it among the atoms, and another division would give other shares.", "zero_of_the_shifts": "The blank only adds HfO₂ to HfO₂, which should shift nothing, yet its vacuum step lies 0.26 ± 0.05 V from that of the stack with no layer, for an unknown cause. So the zero of these shifts is unsure by about that much, and those from the blank were mostly more negative than the measured ones.", "threshold_shift_of_all_cells_V": {"mean": -0.624, "standard_error": 0.077, "cells": 123, "mean_from_the_stack_with_no_layer": -0.378}, "r2SCAN": {"vacuum_step_hafnia_less_silica_eV": -0.61, "slab_gap_eV": 3.615, "highest_filled_state_shares": {"O": 0.96, "Si": 0.0, "Hf": 0.02, "Sr": 0.01, "Sn": 0.01}, "lowest_empty_state_shares": {"O": 0.62, "Si": 0.07, "Hf": 0.04, "Sr": 0.04, "Sn": 0.24}, "threshold_shift_V": -1.393, "largest_force_left_eV_per_angstrom": 0.108, "dopants": {"Sn": {"effective_coordination_number": 5.1, "oxygen_bond_angstrom": 2.036, "share_of_its_oxygens_on_Si": 0.39, "share_of_its_oxygens_on_Hf": 0.44}, "Sr": {"effective_coordination_number": 5.54, "oxygen_bond_angstrom": 2.542, "share_of_its_oxygens_on_Si": 0.46, "share_of_its_oxygens_on_Hf": 0.42}}, "Si_O_Si_bridges": 44, "oxygens_on_one_Si": 8, "O_O_bonds": 0}, "structure_from_the_learned_potentials": {"cell_angstrom": [10.5, 10.5, 30.0], "elements": "O O Si O Si Si Si O O O O Si O O O O O O O Si O Si O Si O Si Si O O Si O Si O O O O O Si O O Si O Si Si O O Si O O O O Si Si O O O Si O Si O O O O O O O O Si O Si Si O Hf O O Hf O Hf O O Hf O Hf O O O O O Hf Hf O O Hf O O O O Hf O O Hf O O O O O O O Hf Hf O O O O Hf O Hf O Hf Hf O O Hf Hf Hf O O Hf O O Hf O Hf O O O O Hf O Hf O O O O Sr O O O O Sn O O Sn O Sn O O Sr Sn Sr Sr O O O", "tags": "01110001101101101001010101101101101111000100010111111011000110001001110122111111122221211221121121211211112212212122222112221121222221112211212111111111111111111111", "positions_angstrom": [[1.367, 3.552, 9.31], [1.029, 3.963, 11.886], [6.668, 5.134, 9.863], [5.644, 6.166, 10.634], [2.68, 0.043, 7.515], [1.785, 3.06, 7.814], [7.221, 2.867, 6.199], [2.327, 7.477, 14.533], [9.39, 10.098, 11.212], [1.906, 1.447, 7.747], [4.263, 0.706, 12.569], [4.502, 10.498, 14.029], [5.672, 4.278, 8.902], [8.18, 8.01, 13.63], [4.77, 1.142, 15.147], [3.459, 10.0, 8.861], [6.595, 4.098, 19.187], [0.466, 3.497, 6.889], [2.461, 7.602, 8.841], [0.75, 2.966, 13.149], [6.526, 1.433, 5.798], [7.271, 9.355, 13.284], [8.234, 2.994, 7.551], [7.834, 10.216, 10.699], [9.153, 5.465, 6.821], [3.535, 6.296, 14.366], [8.541, 1.511, 12.548], [6.089, 9.77, 7.032], [7.736, 1.285, 11.132], [3.573, 2.192, 12.572], [8.081, 5.749, 9.14], [0.092, 9.01, 11.191], [0.204, 3.657, 14.52], [5.876, 3.805, 6.412], [0.486, 9.32, 15.041], [0.176, 6.589, 13.579], [2.607, 4.994, 14.683], [2.165, 3.932, 10.701], [10.291, 7.312, 8.134], [7.688, 7.738, 7.61], [4.943, 3.433, 7.723], [4.146, 6.304, 12.867], [8.811, 6.591, 7.942], [9.366, 3.856, 6.669], [3.839, 0.305, 6.368], [3.784, 7.953, 10.928], [5.399, 0.698, 6.764], [3.045, 5.311, 10.672], [9.772, 7.618, 11.428], [7.884, 2.878, 13.105], [3.086, 9.763, 14.364], [9.314, 6.968, 12.856], [7.47, 4.398, 12.658], [5.242, 8.067, 8.822], [7.081, 4.18, 11.105], [10.138, 1.802, 12.745], [3.756, 8.474, 9.393], [8.5, 3.417, 5.28], [6.584, 8.789, 8.199], [3.189, 2.708, 11.076], [8.151, 4.837, 17.321], [1.533, 9.385, 7.219], [3.312, 3.668, 7.512], [7.314, 9.8, 9.248], [8.123, 0.256, 13.563], [0.505, 9.265, 9.612], [5.182, 1.82, 7.955], [1.672, 8.929, 14.028], [2.153, 2.159, 13.429], [4.154, 6.381, 11.267], [1.046, 8.33, 8.398], [1.186, 9.148, 12.426], [8.414, 9.666, 23.186], [4.916, 0.601, 24.713], [6.564, 6.64, 18.953], [1.608, 0.169, 18.787], [10.184, 10.008, 19.344], [4.936, 5.477, 19.52], [8.332, 9.433, 20.982], [4.913, 9.407, 21.095], [10.118, 2.907, 20.588], [10.161, 5.534, 22.904], [1.409, 4.415, 23.19], [3.164, 0.278, 22.901], [3.162, 5.525, 22.895], [9.662, 6.708, 15.939], [10.164, 0.283, 22.893], [1.406, 5.284, 17.115], [1.536, 5.39, 19.131], [6.663, 7.001, 24.286], [1.411, 0.6, 24.714], [3.342, 6.664, 18.913], [4.958, 0.227, 19.536], [1.409, 3.042, 24.664], [1.238, 1.716, 20.256], [8.902, 1.919, 18.028], [4.908, 3.043, 24.668], [8.419, 5.548, 19.252], [3.161, 2.999, 22.708], [3.21, 4.131, 19.038], [6.704, 2.726, 20.671], [8.41, 5.854, 24.72], [6.46, 1.517, 18.833], [1.5, 4.144, 21.031], [1.511, 9.368, 21.035], [3.423, 9.426, 19.015], [10.162, 8.257, 22.707], [6.662, 8.255, 22.703], [6.704, 8.049, 20.572], [10.163, 7.004, 24.292], [4.913, 5.852, 24.709], [1.304, 6.924, 20.449], [10.164, 3.007, 22.706], [8.361, 4.188, 21.034], [3.163, 6.998, 24.283], [3.163, 8.251, 22.699], [10.164, 1.75, 24.288], [6.664, 0.282, 22.896], [6.664, 1.748, 24.291], [3.11, 2.747, 20.555], [8.462, 1.646, 20.613], [8.414, 0.6, 24.714], [1.412, 9.665, 23.185], [3.163, 1.748, 24.292], [10.134, 8.28, 20.513], [4.905, 6.897, 20.912], [8.412, 8.295, 24.66], [3.104, 8.057, 20.562], [4.912, 8.293, 24.657], [8.415, 3.042, 24.662], [4.912, 4.41, 23.189], [6.664, 5.53, 22.898], [8.413, 4.417, 23.192], [3.412, 1.449, 18.929], [4.94, 1.636, 20.976], [1.358, 8.818, 17.719], [1.415, 8.294, 24.658], [4.914, 9.664, 23.185], [4.865, 4.159, 21.07], [8.31, 0.184, 18.981], [1.415, 5.853, 24.715], [1.317, 1.192, 17.197], [6.658, 3.003, 22.711], [8.425, 6.929, 20.804], [2.968, 2.956, 16.727], [5.813, 9.454, 14.03], [9.695, 7.225, 18.696], [5.44, 3.64, 16.581], [6.566, 9.468, 19.062], [5.885, 2.895, 14.756], [7.516, 2.195, 15.649], [8.549, 5.583, 12.605], [7.267, 3.031, 17.463], [10.2, 4.422, 19.24], [10.14, 8.339, 16.936], [4.644, 6.643, 15.462], [6.579, 4.732, 13.971], [9.799, 1.127, 15.798], [0.684, 5.536, 15.233], [7.058, 6.316, 15.785], [3.453, 8.145, 16.909], [8.742, 9.723, 17.1], [6.951, 9.294, 11.7], [4.62, 3.197, 13.255]]}, "structure_after_r2SCAN": {"cell_angstrom": [10.5, 10.5, 30.0], "elements": "O O Si O Si Si Si O O O O Si O O O O O O O Si O Si O Si O Si Si O O Si O Si O O O O O Si O O Si O Si Si O O Si O O O O Si Si O O O Si O Si O O O O O O O O Si O Si Si O Hf O O Hf O Hf O O Hf O Hf O O O O O Hf Hf O O Hf O O O O Hf O O Hf O O O O O O O Hf Hf O O O O Hf O Hf O Hf Hf O O Hf Hf Hf O O Hf O O Hf O Hf O O O O Hf O Hf O O O O Sr O O O O Sn O O Sn O Sn O O Sr Sn Sr Sr O O O", "tags": "01110001101101101001010101101101101111000100010111111011000110001001110122111111122221211221121121211211112212212122222112221121222221112211212111111111111111111111", "positions_angstrom": [[1.367, 3.552, 9.31], [1.032, 3.999, 11.85], [6.668, 5.139, 9.854], [5.648, 6.174, 10.618], [2.68, 0.043, 7.515], [1.785, 3.06, 7.814], [7.221, 2.867, 6.199], [2.264, 7.467, 14.446], [9.375, 10.155, 11.17], [1.906, 1.447, 7.747], [4.209, 0.669, 12.475], [4.451, 10.507, 13.953], [5.672, 4.278, 8.902], [8.158, 8.092, 13.6], [4.667, 1.18, 15.04], [3.459, 10.0, 8.861], [6.54, 4.232, 18.981], [0.466, 3.497, 6.889], [2.461, 7.602, 8.841], [0.741, 2.984, 13.089], [6.526, 1.433, 5.798], [7.244, 9.427, 13.262], [8.234, 2.994, 7.551], [7.815, 10.267, 10.684], [9.153, 5.465, 6.821], [3.487, 6.29, 14.312], [8.531, 1.575, 12.492], [6.089, 9.77, 7.032], [7.713, 1.342, 11.087], [3.541, 2.163, 12.48], [8.081, 5.749, 9.14], [0.046, 9.037, 11.161], [0.178, 3.678, 14.446], [5.876, 3.805, 6.412], [0.432, 9.343, 14.907], [0.152, 6.593, 13.428], [2.562, 4.985, 14.566], [2.169, 3.946, 10.679], [10.291, 7.312, 8.134], [7.688, 7.738, 7.61], [4.943, 3.433, 7.723], [4.148, 6.313, 12.838], [8.811, 6.591, 7.942], [9.366, 3.856, 6.669], [3.839, 0.305, 6.368], [3.785, 7.96, 10.923], [5.399, 0.698, 6.764], [3.059, 5.313, 10.637], [9.675, 7.679, 11.371], [7.935, 2.951, 13.07], [3.06, 9.737, 14.294], [9.255, 7.031, 12.811], [7.431, 4.435, 12.632], [5.242, 8.067, 8.822], [7.087, 4.177, 11.075], [10.138, 1.822, 12.669], [3.756, 8.474, 9.393], [8.5, 3.417, 5.28], [6.584, 8.789, 8.199], [3.156, 2.682, 10.991], [8.113, 4.916, 17.118], [1.533, 9.385, 7.219], [3.312, 3.668, 7.512], [7.314, 9.8, 9.248], [8.096, 0.326, 13.508], [0.505, 9.265, 9.612], [5.182, 1.82, 7.955], [1.638, 8.93, 13.939], [2.133, 2.155, 13.353], [4.156, 6.384, 11.244], [1.046, 8.33, 8.398], [1.178, 9.154, 12.345], [8.366, 9.83, 22.957], [4.868, 0.765, 24.484], [6.52, 6.776, 18.707], [1.569, 0.279, 18.612], [10.138, 10.14, 19.15], [4.884, 5.619, 19.294], [8.276, 9.577, 20.74], [4.864, 9.553, 20.87], [10.06, 3.025, 20.368], [10.113, 5.698, 22.675], [1.361, 4.579, 22.961], [3.116, 0.442, 22.672], [3.114, 5.689, 22.666], [9.616, 6.79, 15.764], [10.116, 0.447, 22.664], [1.357, 5.389, 16.952], [1.479, 5.537, 18.975], [6.616, 7.165, 24.057], [1.364, 0.764, 24.485], [3.278, 6.81, 18.72], [4.912, 0.38, 19.331], [1.361, 3.206, 24.435], [1.189, 1.867, 20.045], [8.871, 2.034, 17.858], [4.86, 3.207, 24.439], [8.379, 5.666, 19.056], [3.113, 3.163, 22.479], [3.158, 4.279, 18.83], [6.653, 2.866, 20.47], [8.363, 6.018, 24.491], [6.429, 1.646, 18.639], [1.456, 4.298, 20.806], [1.485, 9.53, 20.789], [3.398, 9.569, 18.799], [10.114, 8.421, 22.478], [6.614, 8.419, 22.474], [6.654, 8.183, 20.346], [10.115, 7.168, 24.063], [4.865, 6.016, 24.48], [1.263, 7.072, 20.283], [10.116, 3.171, 22.477], [8.308, 4.336, 20.806], [3.116, 7.162, 24.054], [3.115, 8.415, 22.47], [10.116, 1.914, 24.059], [6.616, 0.446, 22.667], [6.616, 1.912, 24.062], [3.066, 2.899, 20.344], [8.408, 1.788, 20.42], [8.366, 0.764, 24.485], [1.365, 9.829, 22.956], [3.115, 1.912, 24.063], [10.1, 8.412, 20.303], [4.871, 7.037, 20.684], [8.364, 8.459, 24.43], [3.07, 8.206, 20.349], [4.864, 8.457, 24.428], [8.367, 3.206, 24.432], [4.864, 4.574, 22.96], [6.616, 5.694, 22.669], [8.365, 4.581, 22.962], [3.356, 1.589, 18.733], [4.892, 1.781, 20.77], [1.315, 8.914, 17.561], [1.367, 8.458, 24.429], [4.866, 9.828, 22.956], [4.813, 4.31, 20.842], [8.26, 0.287, 18.784], [1.367, 6.017, 24.486], [1.255, 1.279, 17.012], [6.61, 3.167, 22.481], [8.37, 7.069, 20.584], [2.862, 3.077, 16.582], [5.785, 9.498, 14.006], [9.691, 7.316, 18.505], [5.35, 3.688, 16.461], [6.505, 9.597, 18.837], [5.784, 2.927, 14.677], [7.408, 2.204, 15.533], [8.434, 5.681, 12.586], [7.222, 3.131, 17.302], [10.151, 4.551, 19.035], [10.105, 8.424, 16.761], [4.571, 6.654, 15.422], [6.493, 4.745, 13.91], [9.751, 1.214, 15.658], [0.634, 5.59, 15.105], [7.01, 6.432, 15.664], [3.431, 8.295, 16.739], [8.697, 9.801, 16.925], [6.914, 9.364, 11.682], [4.609, 3.177, 13.106]]}, "run_times": ["melt and quench of 2 cells with the learned potential PET-MAD, 64 runs (164 atoms): 2,154 to 6,388 s each on 4 vCPUs (AMD EPYC, Intel Xeon).", "r²SCAN relaxation, 127 runs (164 atoms): 113 to 1,072 s each on 16 vCPUs (AMD EPYC, Intel Xeon).", "HSE06 single point, 3 runs (164 atoms): 432 to 1,224 s each on 16 vCPUs (AMD EPYC, Intel Xeon)."]}